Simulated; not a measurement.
{"series": "Ru(CH2CHCH2)2(cod)* + O* → Ru(CH2CHCH2)(CH2CCH2)(cod)* + OH* (cod is 1,5-cyclooctadiene, C8H12) on Ru(0001)", "what_changes": "the layer that covers the face", "about": "These values are gathered from the members' own records, and the series may have further members that aren't given here. A pair of members is compared in the methods that have both. The methods disagree on it if two put it in opposite orders, each by more than any stated margin, and it's otherwise too close to tell if one is within that margin. Signs are counted likewise. A percentage is null where the mean size is within the margin. Agreement between methods doesn't show that they're right.", "quantities": [{"quantity": "the top above the reactants, in eV", "methods_and_checks": ["Plane-wave PAW DFT. rev-vdW-DF2 made the structures and vibrations, from starts that learned potentials proposed, and r²SCAN+rVV10, optB88-vdW and RPBE are single points on those structures. optB88-vdW is close kin to rev-vdW-DF2, so their agreement shows little. RPBE has no dispersion, so it binds large fragments too weakly, to the slab and to each other. A star marks what is adsorbed. Energies are electronic, with no zero-point energy unless they say so. PET-MAD ran with D3 dispersion. A covered cell keeps its whole layer, and no barrier to getting through that is counted. Against 15 barriers of small molecules on Ru, Rh, Ir and NiAl, derived from measurements (three are those of functionals that match molecular beams, one of them RPBE), the mean absolute error was 0.41 eV (46% of the mean size) in rev-vdW-DF2, 0.50 (55%) in r²SCAN+rVV10, 0.35 (39%) in optB88-vdW and 0.16 (18%) in RPBE. On average rev-vdW-DF2 put the 7 from the gas 0.56 eV (77%) too low, the 5 splittings on the surface 0.29 eV (31%) too low and the 3 recombinations 0.28 eV (22%) too high. In rev-vdW-DF2, 29 differences between them of over 0.2 eV (0.87 on average) were 58% off, and 86% had the right sign. So rev-vdW-DF2 missed our pass mark (0.2 eV and 25%, with differences under 50% off and 85% right in sign). RPBE met it. Trends between faces are barely tested. No measured case had a halogen, a precursor or a large ligand, or was on Mo or a silicide. That check is of clean faces. Among spectators only two values were checked, water's binding among O on Ru and CO's barrier to burning among O on Rh (with 0.44 of a layer, against the measured 0.5), and the mean absolute error was 0.18 eV (20% of the mean size) in rev-vdW-DF2, 0.33 (37%) in r²SCAN+rVV10, 0.18 (21%) in optB88-vdW and 0.27 (30%) in RPBE. These are too few for a pass."], "members": [{"member": "none", "rev-vdW-DF2": 1.36, "r²SCAN+rVV10": 1.46, "optB88-vdW": 1.48, "RPBE": 1.4}, {"member": "O*, 12 in the cell, or 7.5 a nm²", "note": "Its own record lists doubts.", "rev-vdW-DF2": 1.56, "r²SCAN+rVV10": 1.7, "optB88-vdW": 1.63, "RPBE": 1.65}], "agreement": {"margin": 0.05, "all methods but RPBE": {"on_each_member's_sign": {"agree": 2, "disagree": 0}, "on_each_pair's_order": {"agree": 1, "disagree": 0}}, "all methods": {"on_each_member's_sign": {"agree": 2, "disagree": 0}, "on_each_pair's_order": {"agree": 1, "disagree": 0}}, "r²SCAN+rVV10 against rev-vdW-DF2": {"on_each_member's_sign": {"agree": 2, "disagree": 0}, "on_each_pair's_order": {"agree": 1, "disagree": 0}, "mean_difference": 0.12, "mean_absolute_difference_as_percent_of_the_mean_size": 8.2, "mean_absolute_difference_in_changes_between_members_as_percent_of_their_mean_size": 20.0}, "optB88-vdW against rev-vdW-DF2": {"on_each_member's_sign": {"agree": 2, "disagree": 0}, "on_each_pair's_order": {"agree": 1, "disagree": 0}, "mean_difference": 0.095, "mean_absolute_difference_as_percent_of_the_mean_size": 6.5, "mean_absolute_difference_in_changes_between_members_as_percent_of_their_mean_size": 25.0}, "RPBE against rev-vdW-DF2": {"on_each_member's_sign": {"agree": 2, "disagree": 0}, "on_each_pair's_order": {"agree": 1, "disagree": 0}, "mean_difference": 0.065, "mean_absolute_difference_as_percent_of_the_mean_size": 4.5, "mean_absolute_difference_in_changes_between_members_as_percent_of_their_mean_size": 25.0}}}]}